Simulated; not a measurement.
{"formula": "K2AcBiTe4", "space_group": "P2/m", "property": "Bader charges", "method": {"name": "r²SCAN+rVV10, with Bader's analysis of the density", "program": "our DFT code", "known_error": "In our tests on over 100 crystals, our DFT code's and VASP's mean charges of an element differed by 0.01 e in the median, and by about 0.3 e at most, in perchlorates, where our DFT code's match a calculation with all the electrons."}, "notes": ["Sites are numbered by element in the order of the structure's list, and are given only where an element's atoms differ by 0.05 e or more.", "A Bader charge is not an oxidation state: in a salt it's usually smaller, and in an alloy it also counts how the atoms share the space.", "Our own script averages the atoms' charges, and gives any maximum of the density on a bond between two like atoms of a non-metal or metalloid to those atoms.", "The values leave out spin–orbit coupling.", "The remaining notes are on the crystal's structure and ground state.", "Without spin–orbit coupling, the gap in r²SCAN+rVV10 of a compound of Pb, Bi or Po can be far wider than the real one, as it is in PbTe and Bi₂Te₃.", "With spin–orbit coupling a gap in r²SCAN+rVV10 is usually too narrow, so it needn't be nearer the real one than the gap without."], "values": {"mean_charges_e": {"K": 0.8, "Bi": 0.91, "Ac": 1.91, "Te": -1.1}, "charges_of_unlike_sites_e": {"Te1": -1.02, "Te2": -1.19}, "mean_basin_volumes_Å3": {"K": 22.9, "Bi": 27.4, "Ac": 27.4, "Te": 52.2}}, "structure": {"cell": {"a": 8.109, "b": 4.684, "c": 8.584, "beta": 108.4}, "sites": [["K", "1a", 0, 0, 0], ["K", "1e", 0.5, 0.5, 0], ["Bi", "1f", 0, 0.5, 0.5], ["Ac", "1g", 0.5, 0, 0.5], ["Te", "2m", 0.2271, 0, 0.7181], ["Te", "2n", 0.2461, 0.5, 0.2747]], "relaxed_in": "r²SCAN+rVV10", "starting_structure": "a calculated one from the Alexandria database"}, "ground_state": {"method": "r²SCAN+rVV10", "program": "our DFT code", "energy_above_hull_meV_per_atom": 19, "magnetic_order": "none"}, "run_times": {"this_property": ["Our DFT code, r²SCAN+rVV10 single point with Bader charges (8 atoms, 120 k-points): 70 s on 4 vCPUs (Intel Xeon)."]}}